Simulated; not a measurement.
{"formula": "KIn4I5", "space_group": "I4/m", "property": "spin–orbit splittings at the band edges", "method": {"name": "r²SCAN with spin–orbit coupling", "program": "dft", "known_error": "In our tests on 11 semiconductors with no atom heavier than tellurium, r²SCAN's split-off energies were typically 5% under the measured ones (in Carrier and Wei, arXiv:cond-mat/0403409), while its gaps are usually too narrow, and its spin splittings have had only one test against measurement (Sakano et al., arXiv:1205.3005)."}, "notes": ["The bands, and so the gap, were made self-consistent with spin–orbit coupling, with no atom moved.", "The crystal has an inversion, which with time reversal keeps every level twofold, so no band's spins are split.", "Coordinates of k are in the reciprocal axes of the conventional cell.", "The remaining notes are on the crystal's structure and ground state.", "The gap of a halide in r²SCAN+rVV10 is typically 25 to 35% too narrow, by our tests."], "structure": {"cell": {"a": 10.943, "c": 6.903}, "sites": [["K", "2a", 0, 0, 0], ["In", "8h", 0.2002, 0.3978, 0], ["I", "2b", 0, 0, 0.5], ["I", "8h", 0.0998, 0.6992, 0]], "relaxed_in": "r²SCAN+rVV10", "starting_structure": "a calculated one from the Alexandria database"}, "values": {"r²SCAN_gap_without_the_coupling_eV": 1.79, "r²SCAN_gap_with_the_coupling_eV": 1.73, "valence_top_at": "zone-boundary point k = (0.5, 0, 0.5)", "conduction_bottom_at": "zone-boundary point k = (0.5, 0, 0.5)", "valence_spin_splitting_meV": 0, "valence_spin_splitting_coefficient_α_eV_Å": 0, "conduction_spin_splitting_meV": 0, "conduction_spin_splitting_coefficient_α_eV_Å": 0}, "ground_state": {"method": "r²SCAN+rVV10", "program": "dft", "energy_above_hull_meV_per_atom": 53, "magnetic_order": "none"}, "notes_on_the_results": {"notes": ["Without the coupling, neither edge is a threefold level that lies clear of the other bands, so no split-off energy is given."]}, "run_times": {"this_property": ["r²SCAN single point, 2 runs (10 atoms): 6 s (32 k-points) and 12 s (96 k-points) on 4 vCPUs (Intel Xeon).", "r²SCAN single point with band energies, 2 runs (10 atoms, 32 k-points): 21 s (bands at 37 k-points) and 24 s (bands at 38 k-points) on 4 vCPUs (Intel Xeon).", "r²SCAN+SOC single point with band energies (10 atoms, 32 k-points, with a search for the band edges over many further k-points): 15 s on 16 vCPUs (Intel Xeon).", "Together these used 8.2 vCPU-minutes."]}}